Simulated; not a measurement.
{"formula": "PuMgRuRh", "space_group": "F-43m", "property": "plasma frequency and Fermi velocity", "method": {"name": "r²SCAN", "program": "The DFT code and BoltzTraP2 26.3.1", "known_error": "In our tests on 28 metals, its plasma frequencies missed the measured ones by 13% in the median and were mostly too high, most of all in the magnets Fe and FeSn, at 1.7 and 2.6 times the measured."}, "notes": ["BoltzTraP2 interpolated the bands from 104 irreducible k-points. The sums over the Fermi surface are at 300 K, without spin–orbit coupling. The plasma frequency is Drude's, unscreened. All electrons are taken to have one mean free path λ, which isn't calculated. Correlations that make electrons heavier are left out.", "In reality an actinide's 5f bands are much changed by spin–orbit coupling and by correlation, which are left out, so these figures are only a rough guide wherever those bands reach the Fermi level.", "These are the figures of the magnetic order that is given, and can change much with that order.", "The remaining notes are on the crystal's structure and ground state.", "A partly filled 5f shell has several states in r²SCAN, and a calculation can end in one that is up to 0.1 eV per atom above the lowest, with another gap and another ranking of the magnetic orders. In our tests, r²SCAN's volumes for metals with moments on plutonium ran from 6% too small to 10% too large.", "The ground state's moments on plutonium are the spins alone, without the orbital moments that spin–orbit coupling brings. The real moments on plutonium, and their order, may be quite different, and in many such metals they vanish.", "DFT can miss strong correlation in the 5f bands of plutonium, so the real states at the Fermi level may be quite different.", "r²SCAN can give a metal moments that are too large, or that the real one lacks, and can choose the wrong order."], "values": {"plasma_frequency_eV": 3.9, "rms_fermi_velocity_1e5_m_per_s": 2.69, "resistivity_times_mean_free_path_1e-16_ohm_m2": 12.6, "spin_polarisation_of_current_percent": -52}, "structure": {"cell": {"a": 6.507}, "sites": [["Pu", "4a", 0, 0, 0], ["Mg", "4b", 0.5, 0.5, 0.5], ["Ru", "4c", 0.25, 0.25, 0.25], ["Rh", "4d", 0.75, 0.75, 0.75]], "relaxed_in": "r²SCAN", "starting_structure": "a calculated one from the Alexandria database"}, "ground_state": {"method": "r²SCAN", "program": "dft", "energy_above_hull_meV_per_atom": 49, "magnetic_order": "ferromagnetic"}, "notes_on_the_results": {"notes": ["The mean plasma frequency is 1.90 eV for the majority spin and 3.40 eV for the minority spin, which add in squares. In these sums the two spins have 1.22 and 0.16 states per eV and atom, with root-mean-square velocities of 1.40 and 6.88 × 10⁵ m/s. With one relaxation time, the current's spin polarisation is 52%, in favour of the minority spin."]}, "run_times": {"this_property": ["r²SCAN single point with band energies, 2 runs (4 atoms, 15×15×15 k-mesh, spin-polarised): 2.0 min (bands at 45 k-points) and 2.1 min (bands at 104 k-points) on 4 vCPUs (Intel Xeon).", "r²SCAN single point with band energies (4 atoms, 15×15×15 k-mesh, bands at 320 k-points, spin-polarised): 36 s on 16 vCPUs (Intel Xeon).", "BoltzTraP2, band interpolation and Boltzmann transport, 2 runs (4 atoms, 12 bands): 17 s (104 irreducible k-points) and 21 s (45 irreducible k-points) on 4 vCPUs (Intel Xeon).", "Together these used 28 vCPU-minutes."]}}